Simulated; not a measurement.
{"formula": "La3GaSb", "space_group": "P2_1/m", "property": "relaxed structure and formation energy", "method": {"name": "r²SCAN+rVV10", "program": "dft", "known_error": "On compounds with a large volume per atom in our tests, it missed measured formation enthalpies by 0.06 eV per atom and volumes by 1.7% on average. Its competing phases and elements may have used any of our builds. Put on one zero, their energies agreed within 0.13 meV per atom in nine of ten, but about one magnetic run in fifty ended in another state."}, "notes": ["A learned potential took the relaxation's first steps, and DFT finished it. No distortion of lower symmetry was looked for, except any that an order of spins or orbitals brings, so the crystal may be unstable against one.", "The values with spin–orbit coupling rest on a further run, with no atom moved and the spins started along c. All the others leave it out.", "The hull is built from a list of measured and predicted phases of these elements, in the same method. Most of those were relaxed by a learned potential and then loosely by DFT, which in a few left the potential's cell as it was.", "The states at the Fermi level are averaged over about 0.1 eV.", "A label such as La1 counts that element's sites, in the structure's order.", "The formation energy is relative to double hcp La, α-Ga and rhombohedral Sb.", "Our list of phases has no other structure of this formula, so none was compared.", "r²SCAN+rVV10 can give a metal moments that are too large, or that the real one lacks, and can choose the wrong order."], "values": {"formation_energy_eV_per_atom": -0.904, "energy_above_hull_meV_per_atom": 25, "cohesive_energy_eV_per_atom": 4.61, "band_gap_eV": 0.0, "states_at_fermi_level_per_eV_per_atom": 0.45, "unenhanced_sommerfeld_coefficient_mJ_per_K2_per_mol_of_atoms": 1.06, "density_g_per_cm3": 6.33, "volume_Å3_per_atom": 31.9, "magnetic_order": "ferromagnetic", "kind_of_order_is_decided_in_this_method": true, "net_moment_μB_per_formula_unit": 1.53, "formation_energy_with_spin_orbit_eV_per_atom": -0.907, "band_gap_with_spin_orbit_eV": 0.0, "states_at_fermi_level_with_spin_orbit_per_eV_per_atom": 0.46, "dimensions_of_bonding": 3, "is_polar": false, "nearest_neighbours_Å": {"Ga–Ga": 2.68, "La–Ga": 3.16, "La–Sb": 3.28}, "neighbours": {"La1": "3 Ga (2 at 3.16 and 1 at 3.26 Å), 2 Sb at 3.31 Å and 5 La (1 at 3.47, 2 at 3.89 and 2 at 4.02 Å)", "La2": "3 Sb (2 at 3.30 and 1 at 3.34 Å), 1 Ga at 3.34 Å and 7 La (1 at 3.47 and 6 at 3.93 to 4.02 Å)", "La3": "3 Ga (2 at 3.21 and 1 at 3.29 Å), 3 Sb (2 at 3.28 and 1 at 3.39 Å) and 6 La (2 at 3.89, 2 at 3.93 and 2 at 4.15 Å)", "Ga": "2 Ga at 2.68 Å (107° apart) and 7 La at 3.16 to 3.34 Å", "Sb": "8 La at 3.28 to 3.39 Å"}, "lowest_mixture_of_other_formulas": [{"formula": "La2Sb", "space_group": "I4/mmm", "share_of_atoms": 0.6, "formation_energy_eV_per_atom": -1.091, "structure_is_from": "the Materials Project"}, {"formula": "LaGa", "space_group": "Cmcm", "share_of_atoms": 0.4, "formation_energy_eV_per_atom": -0.687, "structure_is_from": "the Materials Project"}], "energy_above_that_mixture_meV_per_atom": 25}, "structure": {"cell": {"a": 8.528, "b": 4.297, "c": 8.992, "beta": 104.55}, "sites": [["La", "2e", 0.1044, 0.25, 0.239], ["La", "2e", 0.297, 0.25, 0.9414], ["La", "2e", 0.6656, 0.25, 0.4138], ["Ga", "2e", 0.0542, 0.25, 0.5868], ["Sb", "2e", 0.6033, 0.25, 0.7716]], "relaxed_in": "r²SCAN+rVV10", "before_relaxation": {"source": "a calculated one from the Alexandria database", "space_group": "P2_1/m", "cell": {"a": 8.599, "b": 4.304, "c": 8.996, "beta": 105.11}, "sites": [["La", "2e", 0.1054, 0.25, 0.2383], ["La", "2e", 0.2995, 0.25, 0.9387], ["La", "2e", 0.6644, 0.25, 0.4158], ["Ga", "2e", 0.0555, 0.25, 0.5901], ["Sb", "2e", 0.6032, 0.25, 0.7716]]}}, "run_times": {"relaxation_and_ground_state": ["The learned potential PET-MAD, first guess at the structure, which DFT may not use (10 atoms): 11 s on 4 vCPUs (Intel Xeon).", "r²SCAN+rVV10 single point, 2 runs (10 atoms): 19 s (100 k-points, light settings) and 26 s (32 k-points, spin-polarised) on 4 vCPUs (AMD EPYC).", "r²SCAN+rVV10 single point, 33 runs (spin-polarised): from 8 s (10 atoms, 100 k-points, light settings) to 1.9 min (20 atoms, 144 k-points) on 16 vCPUs (AMD EPYC), summing to 16 min.", "r²SCAN+rVV10 relaxation, 2 runs (spin-polarised, 5 steps): 37 s (10 atoms, 140 k-points) and 77 s (20 atoms, 70 k-points) on 16 vCPUs (AMD EPYC).", "r²SCAN+rVV10 single point with band energies (10 atoms, 288 k-points, bands at 222 k-points, spin-polarised): 54 s on 16 vCPUs (AMD EPYC).", "r²SCAN+rVV10 single point with density of states (10 atoms, 72 k-points, 576-point k-mesh for the density of states, spin-polarised): 30 s on 16 vCPUs (AMD EPYC).", "r²SCAN+rVV10+SOC single point with density of states (10 atoms, 72 k-points, 576-point k-mesh for the density of states): 2.1 min on 16 vCPUs (AMD EPYC).", "Together these used 5.9 vCPU-hours."]}}